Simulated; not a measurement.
{"formula": "ZrCu2", "space_group": "I4/mmm", "property": "optical response and colour of a metal", "method": {"name": "r²SCAN", "program": "dft", "known_error": "In our tests on 21 metals, its reflectance near 633 nm missed the measured one by 4 percentage points in the median, but by 19 to 28 in copper, TiN and AuAl₂, and in an earlier test by 38 in VN."}, "notes": ["The spectrum is that of independent particles, without local fields or spin–orbit coupling. The free electrons' damping isn't calculated, but taken as 0.1 eV. The transitions between bands are smeared by 0.1 eV, and their lifetimes, which would smooth peaks and dips, are left out.", "A reflectance is a flat surface's at normal incidence, and the colour is that of its mirror reflection in daylight. They and ε are means over polarisations. The film is free-standing and has that mean ε, and the sunlight is AM1.5G. The sphere is far smaller than the wavelength, and a value for a range is a mean over photon energy.", "r²SCAN puts the filled d bands of Cu too high, so any transitions from them begin too low, in a true metal by some tenths of an eV.", "The lowest plasmon is taken as the first energy at which ε₁ rises through zero with an ε₂ under 2, or under 5 if that zero is sharp. The strongest peak of energy loss can lie far higher. Over 8 eV ε₁ often grazes zero, so the plasmon can be many eV wide, and another zero could have counted. Its energy hasn't been tested against measurement."], "caution": "The crystal's structure or ground state is in some doubt; see the notes after the results.", "values": {"unscreened_plasma_energy_of_free_electrons_eV": 2.68, "least_unscreened_plasma_energy_over_polarisations_eV": 1.78, "polarisation_of_plasmon_and_onset": "across c", "lowest_plasmon_eV": 13.34, "interband_onset_eV": null, "reflectance_percent": {"450 nm": 49, "550 nm": 53, "633 nm": 59, "650 nm": 60}, "permittivity_at_633_nm": {"ε1": -1.9, "ε2": 28}, "interband_ε2": {"0.5 eV": 44, "0.75 eV": 35, "1 eV": 33, "1.25 eV": 27, "1.5 eV": 27, "2 eV": 26, "3 eV": 11, "5 eV": 13}, "plasmonic_quality_−ε1/ε2_at_633_nm": 0.07, "colour_CIELAB": {"L*": 78, "a*": 3, "b*": 5, "C*": 6}, "sunlight_absorbed_by_an_opaque_piece_percent": 45, "daylight_through_a_10_nm_film_percent": 22, "width_of_hyperbolic_range_eV": 0.0, "absorption_of_a_small_sphere_in_water_um2_per_um3": {"400 to 700 nm": 15, "700 to 1350 nm": 4.1}, "mean_interband_ε2_from_800_to_2500_nm": 32}, "structure": {"cell": {"a": 3.285, "c": 8.48}, "sites": [["Zr", "2a", 0, 0, 0], ["Cu", "4e", 0, 0, 0.3191]], "relaxed_in": "r²SCAN", "starting_structure": "a calculated one from the Alexandria database"}, "ground_state": {"method": "r²SCAN", "program": "dft", "energy_above_hull_meV_per_atom": 68, "magnetic_order": "none"}, "notes_on_the_results": {"notes": ["The free electrons' plasma energy is 2.68 eV (3.0 across c and 1.8 along c). The plasmon is given for light polarised across c, where the crystal conducts best. That polarisation's ε₁ first rises through zero at 0.72 eV, but with an ε₂ of 37 that is too damped to count as a plasmon. The lowest zero that is sharp, or has little loss, is the plasmon at 13.34 eV.", "Up to 8 eV, the mean ε₂ of the transitions between bands has local peaks of 32 at 1.8 eV and 15 at 3.9 eV. For light polarised across c, the ε₂ of the transitions between bands is already over 1 at 0.3 eV, the lowest energy that is looked at, so no onset is given. A clear window, in which it stays under 1 just above the plasmon, is looked for only where the plasmon lies under 5 eV.", "At 633 nm, depending on the polarisation, it reflects 57% across c and 65% along c, a contrast of 8 points.", "The absorption of a small sphere of it in water has no strong, clear peak between 0.5 and 5 eV, but rises to 42 μm² per μm³ by 5 eV. The sphere's plasmon needs ε₁ near −3.5 and a small ε₂.", "From 2.23 eV to 3.24 eV, ε₁ is negative for one polarisation and positive for another, and that is the widest of several such stretches. But to count as hyperbolic it has to be larger in size than ε₂ in both, and no such range is 0.05 eV wide. Within that stretch it comes nearest at 3.02 eV, where ε is 4.9 + 13i across c and −3.2 + 8.3i along c.", "The remaining notes are on the crystal's structure and ground state.", "Another structure of this formula, one from Alexandria in space group P6/mmm, lies 45 meV per atom below the crystal."]}, "run_times": {"this_property": ["r²SCAN single point with independent-particle optics (3 atoms, 1,600 k-points, 800-point k-mesh for the optics, 46 bands, k·p interpolation between the k-points): 31 s on 4 vCPUs (Intel Xeon)."]}}